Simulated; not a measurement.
{"formula": "KZr(HPO4)(PO4)", "space_group": "P2/c", "property": "point defect", "of": {"defect": "Zr on K's site", "site_is_one_of": [["K", "2e", 0, 0.0244, 0.25], ["K", "2f", 0.5, 0.9381, 0.25]]}, "method": {"name": "r²SCAN supercell at one k-point, searched from several starting structures in PBEsol, corrected for its size, and set against HSE06's band edges", "program": "VASP 6.6.1, with our DFT code for the band edges and the permittivity, and pydefect 0.10.1 for the correction"}, "notes": ["Charges from +3 to −1 were calculated, in a supercell of 104 atoms whose images lie 10.7 Å apart. There, at one mean-value k-point, away from Γ, VASP relaxed 21 defect structures with PBEsol, and then, with r²SCAN, the best at each charge that the defect held. A relaxation stops, often at its first step in the second functional, once it is predicted to gain under 4 meV more in the first or 8 meV in the second, and that gain is counted. One that runs out of steps may have up to 50 meV left. The size correction (after Kumagai and Oba) uses a static permittivity of 7.7 to 8.5 by axis.", "Only the nearest neighbours are listed, so longer bonds may be left out.", "The remaining notes are on the crystal's structure and ground state.", "The gap in r²SCAN is typically 20 to 30% too narrow, by our tests."], "caution": "Some of these results are doubtful; see the notes after them.", "structure": {"cell": {"a": 9.278, "b": 5.382, "c": 16.589, "beta": 114.28}, "sites": [["K", "2e", 0, 0.0244, 0.25], ["K", "2f", 0.5, 0.9381, 0.25], ["Zr", "4g", 0.2527, 0.2256, 0.4982], ["H", "4g", 0.2528, 0.4634, 0.2425], ["P", "4g", 0.1627, 0.2733, 0.111], ["P", "4g", 0.3347, 0.2747, 0.8847], ["O", "4g", 0.0126, 0.2408, 0.4098], ["O", "4g", 0.1942, 0.4925, 0.5698], ["O", "4g", 0.2263, 0.0418, 0.0839], ["O", "4g", 0.254, 0.296, 0.7846], ["O", "4g", 0.2548, 0.2913, 0.2142], ["O", "4g", 0.2639, 0.0554, 0.9161], ["O", "4g", 0.3126, 0.4857, 0.4285], ["O", "4g", 0.4874, 0.2223, 0.5865]], "relaxed_in": "r²SCAN", "starting_structure": "a calculated one from the Materials Project"}, "values": {"stable_charges": null, "transition_levels": null, "formation_energy_with_fermi_level_at_valence_band_top_eV": null, "formation_energy_with_fermi_level_in_mid_gap_eV": null}, "ground_state": {"method": "r²SCAN", "program": "our DFT code", "energy_above_hull_meV_per_atom": 5, "magnetic_order": "none"}, "notes_on_the_results": {"notes": ["The band edges are HSE06's, by our DFT code, 6.2 eV apart. Aligned by the mean electrostatic potential, HSE06's valence-band top lies 0.81 eV below r²SCAN's, and its conduction-band bottom 0.36 eV above r²SCAN's, whose gap is 5.01 eV with the supercell's settings. Unless it is said below, a deep level stays put while those edges move, so its depth changes by that edge's shift.", "The defect's levels aren't settled, since at a charge of +3, +1, 0 and −1 a run didn't finish or didn't settle.", "The study goes on without counting those runs of the defect, so none of the numbers below is settled. As the Fermi level rises through the gap, the defect's charge goes from +3 to +2, then 0. (+3/+2) lies 2.68 eV above the valence-band top and 3.49 eV below the conduction-band bottom. (+2/0) lies 4.92 eV above the valence-band top and 1.26 eV below the conduction-band bottom. It takes more than one electron at once, but there the charge +1 lies 0.05 eV higher, so near that a negative U isn't shown.", "At a charge of +3, it has 7 O at 2.12 to 2.51 Å, 2 P at 3.00 to 3.11 Å and 1 H at 3.32 Å, where K had 8 O at 2.78 to 3.03 Å, 2 H at 3.37 Å and 2 P at 3.39 Å (of which 1 H is now 3.73 Å away and 1 O is now 3.43 Å away), and 3 O atoms have moved 0.6 to 0.8 Å towards the defect's site. At a charge of +2, with one unpaired electron and 94% of the atoms' spin on one Zr, it has 6 O at 2.17 to 2.61 Å, 2 P at 2.99 to 3.07 Å and 1 H at 3.39 Å, where K had 8 O at 2.78 to 3.03 Å, 2 H at 3.37 Å and 2 P at 3.39 Å (of which 1 H is now 3.80 Å away and 2 O are now 3.64 to 3.95 Å away), and lies 0.7 Å off the site, and 2 O atoms have moved 0.7 to 0.8 Å towards the defect's site. At a charge of 0, with one unpaired electron and 82% of the atoms' spin on one Zr, it has 5 O at 2.24 to 2.32 Å, 1 P at 2.85 Å and 1 H at 2.97 Å, where K had 8 O at 2.78 to 3.03 Å, 2 H at 3.37 Å and 2 P at 3.39 Å (of which 1 H is now 4.06 Å away, 1 P is now 4.97 Å away and 4 O are now 3.73 to 4.36 Å away), and lies 1.6 Å off the site.", "Formation energy, not settled: 5.87 eV with the Fermi level in mid-gap (−2.99 eV at the valence-band top and 9.52 eV at the conduction-band bottom), under the conditions of growth that favour the defect most, with chemical potentials, counted from the elements at 0 K, of −8.79 eV for Zr and −3.48 eV for K, in equilibrium with H₂ gas at 1000 K and 1 bar, solid KH₂PO₄ from the Materials Project and solid KZr₂(PO₄)₃ from the Materials Project. Under the conditions that favour it least, it costs 1.41 eV more. Where the energy is below zero, the defect would form until it had moved the Fermi level. These energies put the crystal 5 meV per atom above its competing phases of other formulas, which is within the functional's error, so it is taken as level with them, which narrows the chemical potentials' range or fixes them.", "At a charge of +3 the defect can capture an electron from the conduction-band bottom, which frees 3.49 eV. Its luminescence isn't settled, since its levels aren't, so these numbers are only for information. The atoms then move, by 12.7 amu^½ Å in mass-weighted distance, and give 1.92 eV to phonons, so the emission peaks at 1.58 eV. Of that relaxation, 0.25 eV is the correction for the cell's size, mostly for the ions' polarisation beyond it. The motion and its forces are only those within the cell. By the forces that set off that motion, the phonons' mean energy is 57 meV, and so the Huang–Rhys factor is 34. That makes the band 0.78 eV wide at half its height in the cold, and 0.87 eV at 300 K. The two states' parabolas cross 0.32 eV up, which is the classical barrier to capture without light. Any error in HSE06's gap passes into these energies.", "At a charge of +3, +1, 0 and −1 at least one starting structure didn't settle, or rearranged the whole cell, and is left out. It didn't settle on every site, so a lower one may have been missed. Where Zr has a partly filled d or f shell, its levels are less sure, since r²SCAN misplaces such a shell."], "on_the_method": {"known_error": "This sort of defect wasn't checked systematically, but donors' levels deeper than 0.1 eV were 0.4 eV from measured ones on average, and anion vacancies' 0.6 eV; formation energies were 0.5 eV off for Schottky and Frenkel pairs, nearly all in halides, and a like calculation of neutral oxygen vacancies was 0.8 eV off."}}, "run_times": {"this_property": ["Our DFT code, r²SCAN single point (52 atoms, 12 k-points): 11 s on 16 vCPUs (AMD EPYC).", "Our DFT code, HSE06 single point with band energies (52 atoms, 8 k-points, bands at 3 k-points): 2.7 min on 32 vCPUs (AMD EPYC).", "Our DFT code, r²SCAN single point with band energies (52 atoms, 30 k-points, bands at 4 k-points): 17 s on 16 vCPUs (AMD EPYC).", "Our DFT code, r²SCAN DFPT Γ-point phonons, permittivity and Born charges with their ground state (52 atoms, 12 k-points, further k-points of its own for the field's response): 2.7 min on 16 vCPUs (AMD EPYC).", "pydefect, finite-size charge corrections, 18 runs: 2 to 4 s each on 4 vCPUs, summing to 49 s.", "Its runs, timed or not, include those on the perfect crystal, and any on an element, but not those behind its hull of competing phases."]}}